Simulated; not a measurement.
{"formula": "Zn2FeTa2O8", "space_group": "C2/c", "property": "electric field gradients and quadrupole couplings", "method": {"name": "r²SCAN+U (U = 2.5 eV on Fe)", "program": "dft", "known_error": "In our tests on 74 crystals, none a known magnet or with a U, 83 quadrupole couplings lay typically 10% from the measured ones, but small ones can be far off, and in four salts with nearly degenerate d orbitals Fe's Mössbauer splittings were mostly 1.6 to 3 times too large."}, "notes": ["The gradients are for atoms at rest. Vzz is the tensor's principal value of largest size. A coupling is the size of eQVzz/h, for the isotope's tabulated quadrupole moment Q (Stone, IAEA, INDC(NDS)-0833, 2021). A site's number counts its element's sites in the structure's order.", "Spin–orbit coupling is left out, which can move the gradients at and beside Ta. In our tests it moved some heavy elements' by next to nothing, and Bi's in Bi₂Se₃ by over half.", "The gradients are those of the magnetic state, whose order, uneven filling of the orbitals or slight distortion can give a site a gradient or an asymmetry that the structure's symmetry forbids. Where it makes a site's atoms differ, the largest is given. An NQR line leaves out the hyperfine field of that order, which would split it.", "The remaining notes are on the crystal's structure and ground state.", "In our tests on oxides, the gap in r²SCAN with a U missed measured ones by 0.5 eV on average, and was about as often too wide as too narrow.", "r²SCAN+U can choose the wrong magnetic order, or give one to a crystal that really has none."], "caution": "Some of these results are doubtful; see the notes after them.", "structure": {"cell": {"a": 19.196, "b": 5.923, "c": 5.203, "beta": 89.15}, "sites": [["Zn", "8f", 0.2204, 0.1527, 0.263], ["Fe", "4e", 0, 0.1481, 0.25], ["Ta", "8f", 0.1162, 0.3406, 0.7666], ["O", "8f", 0.0596, 0.1276, 0.9194], ["O", "8f", 0.0715, 0.3886, 0.4345], ["O", "8f", 0.1808, 0.3979, 0.0629], ["O", "8f", 0.1932, 0.1456, 0.6347]], "relaxed_in": "r²SCAN+U (U = 2.5 eV on Fe)", "starting_structure": "a calculated one from the Materials Project"}, "values": {"sites": {"Zn": {"Vzz_1e21_V_per_m2": 6.79, "asymmetry": 0.33, "Vzz_axis": "at 69° to its shortest bond (to O)", "isotope": "67Zn", "quadrupole_coupling_size_MHz": 20.0, "highest_NQR_line_MHz": 5.88}, "Fe": {"Vzz_1e21_V_per_m2": 16.6, "asymmetry": 0.04}, "Ta": {"Vzz_1e21_V_per_m2": 8.76, "asymmetry": 0.65, "isotope": "181Ta", "quadrupole_coupling_size_MHz": 672, "highest_NQR_line_MHz": 137}, "O1": {"Vzz_1e21_V_per_m2": 1.82, "asymmetry": 0.74, "isotope": "17O", "quadrupole_coupling_size_MHz": 1.12, "highest_NQR_line_MHz": 0.31}, "O2": {"Vzz_1e21_V_per_m2": 2.05, "asymmetry": 0.98, "isotope": "17O", "quadrupole_coupling_size_MHz": 1.27, "highest_NQR_line_MHz": 0.337}, "O3": {"Vzz_1e21_V_per_m2": 3.16, "asymmetry": 0.77, "isotope": "17O", "quadrupole_coupling_size_MHz": 1.95, "highest_NQR_line_MHz": 0.537}, "O4": {"Vzz_1e21_V_per_m2": -2.3, "asymmetry": 0.5, "isotope": "17O", "quadrupole_coupling_size_MHz": 1.42, "highest_NQR_line_MHz": 0.408}}}, "ground_state": {"method": "r²SCAN+U", "program": "dft", "energy_above_hull_meV_per_atom": 13, "magnetic_order": "antiferromagnetic"}, "notes_on_the_results": {"notes": ["Where the asymmetry is near 1, Vzz's sign and axis say little.", "The remaining notes are on the crystal's structure and ground state.", "The electrons with a U may settle in several states, and this is the lowest that a search found in this cell."]}, "run_times": {"this_property": ["r²SCAN+U single point with electric field gradients (26 atoms, 128 k-points, spin-polarised): 65 s on 16 vCPUs (AMD EPYC)."]}}